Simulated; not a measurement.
{"formula": "MgAl2O4", "space_group": "Fd-3m", "property": "a first look at the phonon spectrum and its stability", "method": {"name": "harmonic phonons in a learned potential, starting from the crystal as relaxed in r²SCAN", "program": "the learned potential PET-OMAD", "settings": {"potential": "PET-OMAD"}, "run_in": "PET-OMAD", "by_quantity": ["standard entropy: PET-OMAD, harmonic, on a structure that the potential relaxed and DFT didn't, at 298 K", "heat capacity: PET-OMAD, harmonic, at constant volume, on a structure that the potential relaxed and DFT didn't, at 298 K", "highest phonon at Γ without LO–TO splitting: PET-OMAD, harmonic, on a structure that the potential relaxed and DFT didn't"], "in_general": "The potential, and not DFT, relaxes the crystal. Force constants come from moving each atom in a supercell. A potential has no electric fields or spins, so the LO–TO splitting is missing. In PET-MAD, 14 of 217 non-magnetic crystals known at room temperature have imaginary modes, and nine in ten of the stable ones' entropies lie within 8% of measured ones (CRC Handbook; Robie and Hemingway, 1995). The potential gives the forces, and no DFT is run. Our own scripts relax the crystal, and find the force constants and frequencies at the calculated wavevectors. phonopy interpolates, and the scripts sum over its modes."}, "notes": ["Dispersion: every mode's frequency in cm⁻¹ along three lines from Γ, in the reciprocal axes of the conventional cell, up to the wave that doubles the primitive cell. A point with * is interpolated."], "structure": {"origin_choice": 2, "cell": {"a": 8.084}, "sites": [["Mg", "8a", 0.125, 0.125, 0.125], ["Al", "16d", 0.5, 0.5, 0.5], ["O", "32e", 0.2636, 0.2636, 0.2636]], "relaxed_in": "r²SCAN", "starting_structure": "a measured one from the Crystallography Open Database"}, "values": {"has_no_imaginary_phonon_by_a_learned_potential": true, "lowest_optical_phonon_at_Γ_(negative_if_imaginary)_by_a_learned_potential_in_cm⁻¹": 250, "highest_phonon_at_Γ_without_the_LO_shift_by_a_learned_potential_in_cm⁻¹": 736, "lowest_phonon_among_the_waves_that_double_the_cell_(negative_if_imaginary)_by_a_learned_potential_in_cm⁻¹": 138, "most_imaginary_phonon_(negative_or_0_if_there_is_none)_by_a_learned_potential_in_cm⁻¹": 0, "top_of_the_phonon_spectrum_by_a_learned_potential_in_cm⁻¹": 781, "mean_phonon_frequency_by_a_learned_potential_in_cm⁻¹": 454, "ratio_of_the_lowest_phonon_gap's_upper_edge_to_its_lower_(1_if_there_is_no_gap)_by_a_learned_potential": 1, "zero-point_energy_by_a_learned_potential_in_meV_per_atom": 84.5, "vibrational_entropy_at_298_K_by_a_learned_potential_in_J/(K·mol_of_atoms)": 12.0, "harmonic_heat_capacity_at_298_K_by_a_learned_potential_in_J/(K·mol_of_atoms)": 16.8}, "notes_on_the_results": {"notes": ["Harmonic phonons in the learned potential PET-OMAD, which learned PBEsol, from moving each atom in a supercell at least 11 Å across. The potential itself relaxed the crystal, to 9.53 Å³ per atom, and every value here is for that structure, which DFT didn't relax. The potential has no electric fields, so a polar insulator's LO–TO splitting is missing, and the top of its spectrum may be too low.", "Stability: no mode is imaginary at the wavevectors that were calculated, and the interpolation finds none between them, though it can miss a weak instability to a uniform strain.", "At Γ the optical modes are at 250 (×3), 295 (×3), 302 (×3), 333 (×3), 382 (×2), 398 (×2), 445 (×3), 469 (×3), 535 (×3), 554 (×3), 577 (×2), 638, 644 (×3), 656 (×3), 724 and 736 cm⁻¹. The whole spectrum's top is 781 cm⁻¹.", "On the zone's boundary, where a wave doubles the cell, the lowest mode at each point is 138 cm⁻¹ at L and 185 cm⁻¹ at X. The softest has 45% of its kinetic energy on O, 43% on Al and 12% on Mg, and moves the atoms mostly across the wavevector.", "The spectrum has no gap wider than 6 cm⁻¹.", "The mean frequency is 454 cm⁻¹. By element it is 364 for Mg, 413 for Al and 497 for O. At 298 K the root-mean-square displacement along one axis is 0.066 Å for Mg, 0.060 Å for Al and 0.065 Å for O.", "The zero-point energy is 84.5 meV per atom, and the vibrational free energy, with it, is 71 meV per atom at 298 K, 10 at 600 K and −124 at 1000 K. At 298 K the entropy is 12.0 and the heat capacity at constant volume 16.8 J/(K·mol of atoms), which is 68% of 3R. These leave out anharmonicity, thermal expansion and any part of the electrons or spins.", "Along (ζ, 0, 0), ζ = 0: 0 (×3), 250 (×3), 295 (×3), 302 (×3), 333 (×3), 382 (×2), 398 (×2), 445 (×3), 469 (×3), 535 (×3), 554 (×3), 577 (×2), 638, 644 (×3), 656 (×3), 724, 736; ζ = 1/2*: 120 (×2), 178, 234 (×2), 273, 289, 298 (×2), 321, 325 (×2), 331, 366 (×2), 377, 394, 413, 432, 437 (×2), 467 (×2), 476, 491 (×2), 501, 511, 560, 566, 570, 587 (×2), 609, 633 (×2), 665 (×2), 681, 681, 739, 750; ζ = 1: 185 (×2), 215 (×2), 288 (×2), 306 (×2), 315 (×2), 331 (×2), 369 (×2), 383 (×2), 414 (×2), 418 (×2), 430 (×2), 480 (×2), 484 (×2), 512 (×2), 522 (×2), 625 (×2), 627 (×2), 629 (×2), 643 (×2), 683 (×2), 755 (×2).", "Along (ζ, ζ, 0), ζ = 0: as above; ζ = 1/2*: 110, 180, 218, 228, 251, 277, 282, 296, 305, 316, 322, 346, 367, 371, 375, 390, 410, 416, 424, 433, 438, 448, 466, 470, 482, 488, 494, 536, 539, 557, 577, 585, 592, 603, 631, 633, 639, 658, 708, 729, 745, 766; ζ = 1: 185 (×2), 215 (×2), 288 (×2), 306 (×2), 315 (×2), 331 (×2), 369 (×2), 383 (×2), 414 (×2), 418 (×2), 430 (×2), 480 (×2), 484 (×2), 512 (×2), 522 (×2), 625 (×2), 627 (×2), 629 (×2), 643 (×2), 683 (×2), 755 (×2).", "Along (ζ, ζ, ζ), ζ = 0: as above; ζ = 1/4*: 81 (×2), 184, 240 (×2), 244, 296 (×2), 300, 310 (×2), 336, 346 (×2), 353, 399 (×2), 412 (×2), 435, 456 (×2), 456, 473 (×2), 507 (×2), 545, 563 (×2), 568, 572 (×2), 608, 636 (×2), 651 (×2), 674, 707, 733, 762; ζ = 1/2: 138 (×2), 207 (×2), 239, 276, 295 (×2), 342 (×2), 348 (×2), 348, 351, 378, 380, 410 (×2), 419, 428 (×2), 469 (×2), 478 (×2), 488 (×2), 555, 557, 563 (×2), 566 (×2), 629, 634 (×2), 637 (×2), 693, 739, 770, 775."]}, "run_times": {"this_calculation": ["The learned potential PET-OMAD, relaxation, and finite-displacement phonons in a supercell (112 atoms, 84 displacements): 43 s on 4 vCPUs (AMD EPYC).", "phonopy, phonon spectrum and thermal properties from given force constants (14 atoms): 3 s on 4 vCPUs (AMD EPYC).", "phonopy, phonon dispersion from given force constants (14 atoms): 3 s on 4 vCPUs (AMD EPYC).", "Together these used 3.3 vCPU-minutes."]}}